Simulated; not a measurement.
{"title": "A matched pair for the selective deposition of Ru: Ru(EtCp)(NC₄H₄), with SiMe₃(NMe₂) as the inhibitor, on Cu(111) and on SiOCH", "precursor": "Ru(EtCp)(NC₄H₄) [(ethylcyclopentadienyl)(pyrrolyl)ruthenium]", "inhibitor": "SiMe₃(NMe₂) [(dimethylamino)trimethylsilane]", "co-reactant": "H₂ [hydrogen]", "series": ["Selective deposition: each precursor, after SiMe₃(NMe₂) [(dimethylamino)trimethylsilane], on two surfaces. The first is bare Cu(111), and the second is methylated amorphous SiO₂ (a model of SiOCH), with 2.8 Si–CH₃ and 1.4 OH per nm²", "Selective deposition: Ru(EtCp)(NC₄H₄) [(ethylcyclopentadienyl)(pyrrolyl)ruthenium], after each inhibitor, on two surfaces. The first is bare Cu(111), and the second is methylated amorphous SiO₂ (a model of SiOCH), with 2.8 Si–CH₃ and 1.4 OH per nm²"], "method": "Plane-wave PAW DFT, on periodic slabs. Learned potentials quenched any glass and proposed the poses and paths, and r²SCAN+rVV10 refined the lowest, so it gives the structures, bond lengths and charges. The other functionals' energies are single points on those structures, with hybrids only where the slab has a gap. A lower pose or path may exist, and only a few sorts of first reaction were searched. On a layer those were up to three sorts at what is left of the surface, and one attack on the inhibitor.", "known_errors": "Such calculations failed our test of whether they predict a measured selectivity. A kinetic rule, which we fixed beforehand, turned their energies into a call of growth on one surface, on the other, or with no selectivity. It was right for 22 of 50 published cases (44%), where always saying “no selectivity” is right for 25. Of the 25 selective cases it got 6 and had 3 backwards, and it called 9 of the other 25 selective. Where all the functionals agreed it was right for 19 of 38. On 24 further cases it got 11, as does that same guess. This tests the slabs, the energies and that rule together, and says nothing of any one energy's accuracy. The simpler comparisons of rates that are given here weren't tested themselves, and neither they nor the methods' agreement should be read as a forecast of whether or where a film grows. Each surface is one small, ideal patch, which is taken to stay as it is. A rate is that of the most reactive site that was found, however scarce, so a face with few such sites can seem as reactive as one with many. Steps, grain boundaries, dirt, later reactions, the precursor's decomposition in the gas and the growth of nuclei are left out, so a ratio of first steps' rates isn't a film's selectivity. This method's transition states missed our check against measurements: r²SCAN+rVV10 put 18 of 19, mostly of small molecules on silicon and metals, lower against the gas than experiments do, and was off by 0.38 eV on average (76% of their mean size, or 3.7 decades in a rate at 250 °C), and rev-vdW-DF2 by 0.30 eV (59%). A second check judged r²SCAN+rVV10's mean errors by pass marks that we fixed beforehand. Its measurements are mostly of small molecules, and its desorptions mostly of weakly bound ones, near 200 K. The 55 free-energy barriers to desorption from metals were 22% off, mostly too high, which passes, but is no better than guessing one value for all (rev-vdW-DF2 was 30% off, mostly too low, and misses). Without Au and Ag r²SCAN+rVV10's error is 32%, which would miss. The 31 on bare oxides and graphite were 18% off, which passes (rev-vdW-DF2 was 29% off, and misses). The 20 prefactors of desorption were 1.5 decades off, mostly too high, which only just passes, but is no better than guessing one value for all. The 16 free-energy barriers to a first reaction on metals were 26% off, mostly too low, which misses (rev-vdW-DF2 was 26% off, mostly too low, and misses). The 14 free-energy barriers to a layer's decomposition on metals were 51% off, mostly too high, which misses, and is no better than guessing one value for all (rev-vdW-DF2 was 50% off, and misses). The worst was four times too high, in a perfect layer that left its fragments no free site, and 3 more layers gave no value. The 10 chances that a precursor reacts at a collision were 4.2 decades off, too high in 8, which misses, and is no better than guessing one value for all (rev-vdW-DF2 was 4.0 decades off, too high in 8, and misses). About half of those references are our estimates from the dose that saturates a face, whereas the calculation is for its best site. The 12 chances that H₂ or CH₄ reacts at a collision with a metal were 1.6 decades off, too high in 12, which passes (rev-vdW-DF2 was 1.0 decades off, too high in 10, and passes). The 43 full layers' densities were 27% off, which misses. On metals the outcome was right for 42 of 43 molecules that react on heating, and 18 of 27 that leave whole, which misses. Another 5 of its slowest cases hadn't ended. No rate was checked for a precursor of Mo, Ru or Hf, on a native oxide, or for any precursor on a layer. The SiOCH slab may not be in its lowest form. ", "definitions": "Energies are electronic ones, in eV, with no zero-point term. A binding energy, a top and a reaction energy count from the surface and the molecule apart, and are negative where they lie lower. A reaction's top is its highest saddle, or what stands in for one, and its products may lie higher still. Its barrier is that top above the whole molecule's bound state, as it's given. No barrier was searched between that state and the gas or a path's start, so the desorption barrier is taken as the binding's size. A reaction's values are those of the site where its path was followed, and its product may lie lower at another. A table of the fastest reaction's rates takes each method's own fastest at each temperature. But on a layer each reaction's way in from the gas was followed too, and gives the top where it's the harder step. A layer's loss counts from the intact layer, with any co-reactant apart. It's that of one of the better-held molecules, so a weaker one may go sooner, and the last ones later. A method that has no value for it is given r²SCAN+rVV10's in the fates. Those and the uptakes are a freshly dosed layer's, before any co-reactant. A star marks what is bound to the surface, and ·H a molecule or ligand that has taken up a hydrogen.", "rates": {"about": "Rates are by transition-state theory, from each named method's energies on r²SCAN+rVV10's structures, with a value for each temperature. The spread is the range of the methods' logarithms. rev-vdW-DF2 and optB88-vdW are close kin, so their agreement shows little. Gases are ideal, with their translation, rigid rotation, symmetry number and spin. Calculated vibrations are r²SCAN+rVV10's harmonic ones, of the whole molecule and of the surface's light atoms that it engages. A small imaginary one counts as real, and any under 50 cm⁻¹ is raised to that. Estimated vibrations come from a rule of ours, which turns a gas's rigid motions into soft vibrations and is fitted to calculated ones, so their prefactors are only typical ones. On 919 calculated states, most of them outside that fit, it misses the free energy's thermal part by 12% on average (about 13-fold in a rate at 280 °C), and by far more with bulky ligands, so it's shifted to match a like calculated state where there is one. For a bulky precursor that is bonded or reacting on an insulator's layer, that shift instead comes from fits of ours to how tightly its structure is held, made on about 4,000 calculated states. With each face left out in turn, they miss those states' thermal part by 5% on average (about threefold in a rate at 250 °C). They're less sure in the most crowded states, and at a top that is no saddle. Every site is taken to cover 0.2 nm², to match the calculated one, to ignore its neighbours and to trap each molecule that strikes it while it's empty. Desorption follows from that by detailed balance. “At once” marks a constant over kT/h, about 10¹³ s⁻¹, where this theory fails and no spread is given. A reaction's rate is how fast an unreacted site is converted for good, if that were its only reaction. A product can fall back until its by-product leaves, or until a further step uses it up, which is assumed to take a second. Only the time that a site spends unreacted is counted, so a rate can exceed that step's. A layer's group that leaves as a molecule counts as lost only once it's in the gas. An H atom that splits off an arriving molecule on a metal is assumed not to return. The rate includes the wait for a molecule, so it can't exceed the collisions, and methods that all reach that limit may still differ on the barrier. Tunnelling, other conformers and a weakly bound molecule's free gliding are left out, so the spread isn't the whole error. These are single steps on an ideal face, and not rates of growth.", "celsius": [150, 250, 350], "pressures_Pa": {"precursor": 10, "inhibitor": 100, "co-reactant": 100}}, "surfaces": {"Cu(111)": {"is": "bare Cu(111)", "work_function_eV": {"r²SCAN+rVV10": 4.93}}, "SiOCH": {"is": "methylated amorphous SiO₂ (a model of SiOCH), with 2.8 Si–CH₃ and 1.4 OH per nm²", "note": "This is one patch of 1.5 nm² of one glass, whose sites differ from each other and from other patches'. It has strained small rings, and hollows about 5 Å deep. Its methyls are all on top, where a real low-k film also has them inside, and often pores.", "slab's_band_edges_from_the_vacuum_eV": {"r²SCAN+rVV10": {"highest_filled": -7.73, "lowest_empty": -1.43}, "HSE06-D3(BJ)": {"highest_filled": -8.57, "lowest_empty": -1.24}}}}, "precursor_on_the_clean_surfaces": {"Cu(111)": {"cell": "0.88 nm², 64 atoms before the gas, 4×4 k-points and 510 eV", "doubts": ["Some of these results are doubtful; see the notes after them."], "whole_molecule": {"held_by": "1 bond between its N and the face's Cu", "shortest_distances_Å": {"its N to the face's Cu": 2.03}, "bader_charge_of_the_bound_molecule_e": 0.01, "binding_energy_eV": {"r²SCAN+rVV10": -1.6, "rev-vdW-DF2": -1.3, "optB88-vdW": -1.49, "spread": "0.30 eV (19%)"}, "vibrations": "calculated", "desorption": {"log10_prefactor_per_second_at_250_C": 18.0, "log10_rate_constant_per_second": {"r²SCAN+rVV10": [0.0, 3.5, 5.8], "rev-vdW-DF2": [3.6, 6.4, 8.2], "optB88-vdW": [1.3, 4.5, 6.7], "spread": [3.6, 2.9, 2.4]}}}, "fastest_reaction_by_r²SCAN+rVV10_at_250_C": {"equation": "Ru(EtCp)(NC₄H₄) → C₁₁H₁₂NRu* + H*, by C–H scission", "doubts": ["Some of these results are doubtful; see the notes after them."], "sort": "scission of one of its C–H bonds", "lengths_at_its_top_Å": {"C–H, parting": 1.67}, "bader_charge_of_the_gas's_atoms_at_its_end_e": -0.7, "reaction_energy_eV": {"r²SCAN+rVV10": -1.42, "rev-vdW-DF2": -0.82, "optB88-vdW": -0.88, "spread": "0.60 eV (42%)"}, "vibrations": "calculated and estimated", "log10_prefactor_per_second_at_250_C": 13.7, "notes_on_the_results": {"doubts": ["By r²SCAN+rVV10 at 250 °C its H could return within a second, so its rate holds only if that H is carried off.", "On its path the molecule comes near its periodic image, so the values include that contact.", "Its reaction energy is that of a lower form of the product, to which no way was calculated."]}}, "other_reactions": [{"equation": "Ru(EtCp)(NC₄H₄) → Ru(EtCp)* + NC₄H₄*", "r²SCAN+rVV10": {"reaction_energy_eV": -1.19}, "notes_on_the_results": {"doubts": ["At 250 °C its product mostly falls back."]}}, {"equation": "Ru(EtCp)(NC₄H₄) → Ru(NC₄H₄)* + EtCp*", "doubts": ["Some of these results are doubtful; see the notes after them."], "r²SCAN+rVV10": {"reaction_energy_eV": -0.57}, "notes_on_the_results": {"doubts": ["Its saddle is very loose, or another motion's.", "On its path the molecule comes near its periodic image, so the values include that contact."]}}], "notes_on_the_results": {"doubts": ["The bound molecule comes within 3.0 Å of its periodic image, so its energy includes that contact.", "The lowest pose, at -1.85 eV in r²SCAN+rVV10, has one of the molecule's own bonds open. It isn't taken as the bound molecule, as a reaction's path opens such a bond on its way. That can be easy, and a molecule that settles in that pose is held more firmly, and may face higher barriers, than is given."]}}, "SiOCH": {"cell": "1.45 nm², 109 atoms before the gas, 1×1 k-points and 540 eV", "whole_molecule": {"held_by": "1 hydrogen bond between its N and the face's H", "shortest_distances_Å": {"its N to the face's H": 1.65}, "bader_charge_of_the_bound_molecule_e": 0.07, "binding_energy_eV": {"r²SCAN+rVV10": -1.06, "rev-vdW-DF2": -1.01, "optB88-vdW": -1.28, "HSE06-D3(BJ)": -1.19, "ωB97M-V": -1.08, "spread": "0.27 eV (25%)"}, "vibrations": "calculated", "desorption": {"log10_prefactor_per_second_at_250_C": 18.4, "log10_rate_constant_per_second": {"r²SCAN+rVV10": [7.0, 9.2, 10.6], "rev-vdW-DF2": [7.5, 9.6, 11.0], "optB88-vdW": [4.3, 7.0, 8.9], "HSE06-D3(BJ)": [5.3, 7.8, 9.5], "ωB97M-V": [6.7, 8.9, 10.4], "spread": [3.2, 2.6, 2.1]}}}, "fastest_reaction_by_r²SCAN+rVV10_at_250_C": {"equation": "O–H* + Ru(EtCp)(NC₄H₄) → O–Ru(EtCp)* + pyrrole", "doubts": ["Some of these results are doubtful; see the notes after them."], "sort": "exchange of its NC₄H₄ with the face's O–H", "lengths_at_its_top_Å": {"O–H, parting": 1.63, "H–N, forming": 1.06, "Ru–O, forming": 2.59}, "reaction_energy_with_the_by_product_in_the_gas_eV": {"r²SCAN+rVV10": 1.07, "rev-vdW-DF2": 0.98, "optB88-vdW": 0.75, "HSE06-D3(BJ)": 1.01, "ωB97M-V": 1.13, "spread": "0.38 eV (36%)"}, "the_same_with_the_product_settled_to_a_lower_form_which_the_rates_do_not_use_eV": {"r²SCAN+rVV10": 0.97, "rev-vdW-DF2": 0.88, "optB88-vdW": 0.6, "HSE06-D3(BJ)": 0.91, "ωB97M-V": 1.03, "spread": "0.43 eV (44%)"}, "desorption_barrier_of_the_by_product_eV": {"r²SCAN+rVV10": 1.31, "rev-vdW-DF2": 1.18, "optB88-vdW": 1.32, "HSE06-D3(BJ)": 1.19, "ωB97M-V": 1.22, "spread": "0.14 eV (11%)"}, "vibrations": "calculated", "log10_prefactor_per_second_at_250_C": 12.3, "notes_on_the_results": {"doubts": ["Its rate has the by-product leave before the product takes its settled form. If the two go together, the reaction may last more readily than its rate says, by up to 1.0 decades in r²SCAN+rVV10 at 250 °C."]}}, "other_reactions": [{"equation": "O–H* + Ru(EtCp)(NC₄H₄) → O–Ru(NC₄H₄)* + EtCpH", "r²SCAN+rVV10": {"reaction_energy_with_the_by_product_in_the_gas_eV": 2.3}, "notes_on_the_results": {"doubts": ["A path with a saddle 0.12 eV lower was passed over, for its poorer product or its other stages."]}}]}}, "inhibitor_on_the_clean_surfaces": {"Cu(111)": {"cell": "0.88 nm², 64 atoms before the gas, 4×4 k-points and 510 eV", "whole_molecule": {"held_by": "no bond or hydrogen bond, going by distances", "shortest_distances_Å": {"its N to the face's Cu": 2.36}, "its_most_stretched_bond": "Si–N, by 4%", "bader_charge_of_the_bound_molecule_e": 0.0, "binding_energy_eV": {"r²SCAN+rVV10": -0.93, "rev-vdW-DF2": -0.66, "optB88-vdW": -0.81, "spread": "0.27 eV (29%)"}, "vibrations": "calculated", "desorption": {"log10_prefactor_per_second_at_250_C": 18.0, "log10_rate_constant_per_second": {"r²SCAN+rVV10": [7.8, 9.7, 11.0], "rev-vdW-DF2": [11.0, 12.4, "at once"], "optB88-vdW": [9.2, 10.9, 12.0], "spread": [3.2, 2.7, null]}}}, "fastest_reaction_by_r²SCAN+rVV10_at_250_C": {"equation": "SiMe₃(NMe₂) → C₅H₁₄NSi* + H*, by C–H scission", "doubts": ["Some of these results are doubtful; see the notes after them."], "sort": "scission of one of its C–H bonds", "lengths_at_its_top_Å": {"C–H, parting": 2.1}, "bader_charge_of_the_gas's_atoms_at_its_end_e": -0.26, "reaction_energy_eV": {"r²SCAN+rVV10": -0.37, "rev-vdW-DF2": -0.09, "optB88-vdW": -0.17, "spread": "0.28 eV (76%)"}, "vibrations": "calculated", "log10_prefactor_per_second_at_250_C": 13.2, "notes_on_the_results": {"doubts": ["By r²SCAN+rVV10 at 250 °C its H could return within a second, so its rate holds only if that H is carried off."]}}, "other_reactions": [{"equation": "SiMe₃(NMe₂) → SiMe₃* + NMe₂*", "r²SCAN+rVV10": {"reaction_energy_eV": -0.45}}]}, "SiOCH": {"cell": "1.45 nm², 109 atoms before the gas, 1×1 k-points and 540 eV", "whole_molecule": {"held_by": "1 hydrogen bond between its N and the face's H", "shortest_distances_Å": {"its N to the face's H": 1.68}, "bader_charge_of_the_bound_molecule_e": 0.08, "binding_energy_eV": {"r²SCAN+rVV10": -0.84, "rev-vdW-DF2": -0.79, "optB88-vdW": -0.98, "HSE06-D3(BJ)": -0.88, "ωB97M-V": -0.82, "spread": "0.19 eV (23%)"}, "vibrations": "calculated", "desorption": {"log10_prefactor_per_second_at_250_C": 18.2, "log10_rate_constant_per_second": {"r²SCAN+rVV10": [9.3, 11.0, 12.2], "rev-vdW-DF2": [9.9, 11.5, 12.6], "optB88-vdW": [7.6, 9.7, 11.0], "HSE06-D3(BJ)": [8.8, 10.6, 11.8], "ωB97M-V": [9.5, 11.2, 12.3], "spread": [2.3, 1.8, 1.6]}}}, "fastest_reaction_by_r²SCAN+rVV10_at_250_C": {"equation": "O–H* + SiMe₃(NMe₂) → O–SiMe₃* + HNMe₂", "sort": "exchange of its NMe₂ with the face's O–H", "lengths_at_its_top_Å": {"O–H, parting": 1.65, "H–N, forming": 1.05, "Si–O, forming": 2.31}, "reaction_energy_with_the_by_product_in_the_gas_eV": {"r²SCAN+rVV10": -1.0, "rev-vdW-DF2": -0.93, "optB88-vdW": -1.06, "HSE06-D3(BJ)": -1.07, "ωB97M-V": -1.02, "spread": "0.14 eV (14%)"}, "desorption_barrier_of_the_by_product_eV": {"r²SCAN+rVV10": 0.41, "rev-vdW-DF2": 0.4, "optB88-vdW": 0.57, "HSE06-D3(BJ)": 0.46, "ωB97M-V": 0.45, "spread": "0.17 eV (41%)"}, "vibrations": "calculated", "log10_prefactor_per_second_at_250_C": 11.9}}}, "inhibitor_layers": {"Cu(111)": {"form": "a layer of SiC₅H₁₄N from SiMe₃(NMe₂), held by C–Cu bonds (SiMe₃(NMe₂) → SiC₅H₁₄N* + ½ H₂)", "height_Å": 6.2, "bonds_to_the_face": {"C–Cu": {"for_each_molecule": 1.5, "mean_Å": 2.17}, "N–Cu": {"for_each_molecule": 0.2, "mean_Å": 2.19}}, "share_of_the_face_hidden_from_above": 0.98, "widest_opening_from_above_Å": 0.5, "widest_opening_with_one_missing_Å": 5.2, "energy_of_adding_the_first_eV": {"r²SCAN+rVV10": -0.1, "rev-vdW-DF2": 0.21, "optB88-vdW": 0.15, "spread": "0.31 eV (310%)"}, "notes_on_the_results": {"doubts": ["By r²SCAN+rVV10 this form wouldn't be taken up in 100 s at 100 Pa and then stay for a second, between 100 and 300 °C, so the layer may not form.", "At 200 °C, with the inhibitor at 100 Pa and what it gives off at 0.1 Pa, this layer's free energy is about 2.2 eV a cell above that of the clean face, by r²SCAN+rVV10 and a lone molecule's thermal terms. So it would fill only with more of the inhibitor, or less of that gas."]}}, "SiOCH": {"form": "a layer of SiC₃H₉ from SiMe₃(NMe₂), held by Si–O bonds, in place of some of the face's H (SiMe₃(NMe₂) + H* → SiC₃H₉* + C₂H₇N)", "doubts": ["Some of these results are doubtful; see the notes after them."], "molecules_in_the_cell": 1, "molecules_per_nm2": 0.7, "height_Å": 3.1, "bonds_to_the_face": {"Si–O": {"for_each_molecule": 1.0, "mean_Å": 1.65}}, "share_of_the_face_hidden_from_above": 0.2, "widest_opening_from_above_Å": 10.4, "face's_protons_left_in_the_cell": {"O–H": 1}, "energy_of_adding_the_first_eV": {"r²SCAN+rVV10": -1.0, "rev-vdW-DF2": -0.94, "optB88-vdW": -1.09, "HSE06-D3(BJ)": -1.1, "ωB97M-V": -1.03, "spread": "0.16 eV (16%)"}, "loss_by_H₂": {"equation": "C₃H₉Si* + H₂ → C₃H₁₀Si + H*", "reaction_energy_with_the_by_product_in_the_gas_eV": {"r²SCAN+rVV10": 1.37, "rev-vdW-DF2": 1.31, "optB88-vdW": 1.5, "HSE06-D3(BJ)": 1.38, "ωB97M-V": 1.38, "spread": "0.19 eV (14%)"}, "vibrations": "calculated", "log10_rate_per_molecule_per_second": {"r²SCAN+rVV10": [-27.3, -21.4, -17.4], "rev-vdW-DF2": [-26.5, -20.7, -16.8], "optB88-vdW": [-27.1, -21.2, -17.2], "HSE06-D3(BJ)": [-27.5, -21.5, -17.5], "ωB97M-V": [-28.8, -22.6, -18.4], "spread": [2.3, 1.9, 1.6]}}, "notes_on_the_results": {"doubts": ["The layer that we call full hides 20% of the face, not counting the face's own groups, and has an opening 10.4 Å wide. One more molecule can be added, and only our criterion on its energy stops the layer there."]}}}, "precursor_on_a_full_layer": {"Cu(111)": "It wasn't calculated, since this layer isn't shown to stay at any of these temperatures, by any of the methods.", "SiOCH": {"cell": "1.45 nm², with 121 atoms in the slab and its layer, 1×1 k-points and a cutoff of 540 eV", "not_searched": ["The clean face's reaction O–H* + Ru(EtCp)(NC₄H₄) → O–Ru(NC₄H₄)* + EtCpH wasn't searched here."], "whole_molecule": {"held_by": "no bond or hydrogen bond, going by distances", "shortest_distances_Å": {"its N to the face's Si": 3.08}, "height_of_its_Ru_above_the_undisturbed_layer's_highest_heavy_atom_Å": 0.1, "bader_charge_of_the_bound_molecule_e": 0.01, "binding_energy_eV": {"r²SCAN+rVV10": -0.68, "rev-vdW-DF2": -0.61, "optB88-vdW": -0.92, "HSE06-D3(BJ)": -0.75, "ωB97M-V": -0.78, "spread": "0.31 eV (46%)"}, "vibrations": "estimated", "desorption": {"log10_prefactor_per_second_at_250_C": 18.0, "log10_rate_constant_per_second": {"r²SCAN+rVV10": [11.2, 12.5, "at once"], "rev-vdW-DF2": [12.0, "at once", "at once"], "optB88-vdW": [8.4, 10.2, 11.5], "HSE06-D3(BJ)": [10.3, 11.8, 12.8], "ωB97M-V": [10.0, 11.5, 12.5], "spread": [3.6, null, null]}}}}}, "precursor_on_a_layer_with_one_molecule_missing": {"Cu(111)": "It wasn't calculated, since this layer isn't shown to stay at any of these temperatures, by any of the methods.", "SiOCH": "The cell holds one molecule, so this is the clean surface."}, "comparison": {"about": "These are calculated steps on ideal slabs, and no forecast of whether or where a film grows, even where the methods agree. A rule that we built on such steps called 22 of 50 published cases of selective deposition rightly (44%), where always saying “no selectivity” gets 25. What follows comes from the same states as the rates above. The precursor's uptake is how often an empty site gains it for at least a second. Where the bound molecule stays that long, every collision is assumed to count, less any that a calculated saddle before that state turns back. Otherwise it's the collisions times the chance of its likeliest reaction that leaves its central atom there. It has a range where a product can fall back or carry that atom off, or where the whole molecule, if it ignored its neighbours, would fill most sites but leaves within a second, as the further step that uses that state up takes a second or no time. Where r²SCAN+rVV10 has a by-product leave within that second, its calculated exit is the further step, and gives no range. By our own criterion the inhibitor stays where a lone molecule takes the layer's form within 100 s at 100 Pa, and then can't return to the gas within a second. A form that loses an H to a metal, or an acidic one to a bare metallic nitride's N or a metal's adsorbed O (whose hop to the metal is assumed), stays instead unless it's over 0.2 eV uphill in free energy, with that H adsorbed or gone as H₂ at 0.1 Pa, and always where we lack the H's energy. The layer is then taken to be complete, unless heat removes one of its molecules, or takes one over the top of a scission on a metal (other than a β hydrogen's), within a second, which may only thin it, and the precursor then has no rate. Nor has it where a form that wouldn't last crosses such a top, or loses one of two fragments other than H, sooner than it returns to the gas. Otherwise, where no form stays the surface is taken to be clean, though a few molecules may still break there, and where only another form does, whose layer wasn't calculated, the precursor has no rate. A layer is full by our own cut-off on what a further molecule gains, and a missing molecule's site is as it was before the inhibitor came. Further bonds, cross-links and reactions of a molecule's leftover ligands are left out, and only a few sorts of loss were searched. A form that has given off a by-product is assumed not to return, though on a hydroxylated oxide it might, by taking a neighbouring OH's proton.", "the_inhibitor's_fate": {"Cu(111)": {"r²SCAN+rVV10": ["doesn't stay", "doesn't stay", "doesn't stay"], "rev-vdW-DF2": ["doesn't stay", "doesn't stay", "doesn't stay"], "optB88-vdW": ["doesn't stay", "doesn't stay", "doesn't stay"]}, "SiOCH": {"note": "These leave out its decomposition, which has no calculated rate.", "r²SCAN+rVV10": ["stays", "stays", "stays"], "rev-vdW-DF2": ["stays", "stays", "stays"], "optB88-vdW": ["stays", "stays", "stays"], "HSE06-D3(BJ)": ["stays", "stays", "stays"], "ωB97M-V": ["stays", "stays", "stays"]}}, "log10_of_the_precursor's_uptake_on_Cu(111)_over_that_on_SiOCH": {"without the inhibitor": {"r²SCAN+rVV10": [13.9, "8.4 to 11.4", 6.5], "rev-vdW-DF2": ["3.6 to 12.8", "2.2 to 4.7", "1.4 to 3.4"], "optB88-vdW": ["2.9 to 10.0", "0.7 to 4.6", "0.0 to 3.3"], "spread": [11.0, 7.7, 6.5]}}, "at_250_C": {"the inhibitor": "By r²SCAN+rVV10, on Cu(111) the inhibitor doesn't stay, and on SiOCH it stays. On SiOCH one more molecule would still lower the free energy, by about 0.4 eV, so a real layer may be denser, and may block better. On SiOCH the layer that we call full hides only 20% of the face, not counting any groups of the face's own. On SiOCH no rate is given for the layer's loss by heat.", "without the inhibitor": "By r²SCAN+rVV10, on Cu(111) the precursor is taken up by reacting (Ru(EtCp)(NC₄H₄) → C₁₁H₁₂NRu* + H*, by C–H scission), at about 10^1 s⁻¹, or at about 10^4 s⁻¹ if the whole molecule, which fills most sites but leaves within a second, is used up at once. On Cu(111) that holds only if the H that it loses doesn't return. On SiOCH the precursor is taken up by reacting (O–H* + Ru(EtCp)(NC₄H₄) → O–Ru(EtCp)* + pyrrole), at about 10^-7 s⁻¹. On SiOCH that reaction may have an easier way than the one that is given, so the rate may be too low. Its calculated uptake is at least tenfold faster on Cu(111) by r²SCAN+rVV10 and rev-vdW-DF2, but left undecided between the two by optB88-vdW."}}, "run_times": {"about": "Measured hours of all the calculations that this pair draws on, most of which other records share. A card is a GPU.", "programs": ["dft", "dft", "PET-MAD-S 1.6.0", "dft-python", "simple-dftd3 1.7"], "r²SCAN+rVV10": {"core_hours": 1526.6, "card_hours": 0.07}, "rev-vdW-DF2": {"core_hours": 139.99}, "optB88-vdW": {"core_hours": 123.08}, "HSE06-D3(BJ)": {"core_hours": 36.39, "card_hours": 0.08}, "ωB97M-V": {"core_hours": 142.4, "card_hours": 0.17}, "searches, and other runs": {"core_hours": 483.7, "card_hours": 0.2}}}